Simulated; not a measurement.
{"formula": "Zr9Mo4O3", "space_group": "P6_3/mmc", "property": "surface energy and work function", "of": {"face": "(1 0 -1 0)", "terminations": ["2 Zr, with 2 Zr at 0.33 Å and 4 O at 0.67 Å beneath it as cut", "Zr4Mo, with 2 Mo at 0.75 Å beneath it as cut"]}, "method": {"name": "r²SCAN on a slab", "program": "dft", "known_error": "In our r²SCAN tests, work functions were 0.2 eV too low on average and up to 0.7 (37 faces of 16 crystals), and five elements' mean surface energies within 21% of measurement; compounds' are untested."}, "notes": ["The surface stress is rough: in our test on one face of a metal, it went from 0.8 to 1.9 N/m with the mesh and the thickness.", "The cut breaks 24.5 Zr–Zr (3.13 to 3.33 Å), 16.3 Zr–Mo (2.93 to 3.12 Å) and 5.4 Zr–O (2.33 Å) bonds per nm², for the two new faces together.", "The slab's two sides differ, so its energy and stress are their means, and any pair of numbers is in the order of the terminations.", "The slab is bare and stoichiometric. A learned potential (PET-OMat) chose its cut and starting positions, from which r²SCAN relaxed it, with its middle held. A reconstruction may have been missed, and no other thickness was tried."], "values": {"mean_surface_energy_J_per_m2": 1.91, "work_function_eV": [3.46, 3.87], "mean_tensile_surface_stress_averaged_over_directions_N_per_m": 2.4, "outer_atoms_move_out_from_slab_middle_A": [{"Zr": -0.35}, {"Zr": -0.1, "Mo": -0.18}]}, "structure": {"cell": {"a": 8.654, "c": 8.493}, "sites": [["Zr", "6h", 0.4539, 0.9078, 0.25], ["Zr", "12k", 0.2052, 0.4104, 0.562], ["Mo", "2a", 0, 0, 0], ["Mo", "6h", 0.1077, 0.2154, 0.25], ["O", "6g", 0.5, 0, 0]], "relaxed_in": "r²SCAN", "starting_structure": "a calculated one from the Materials Cloud three-dimensional crystals database, as copied in the data set Massive Atomic Diversity", "slab": {"atoms": 64, "thickness_A": 15.0, "surface_cell": {"a": 8.49, "b": 8.65, "gamma": 90.0}}}, "ground_state": {"method": "r²SCAN", "program": "dft", "energy_above_hull_meV_per_atom": 0, "magnetic_order": "none"}, "notes_on_the_results": {"notes": ["Another cut of this face gives 1.75 J/m², as the mean of its two sides."]}, "run_times": {"this_property": ["The learned potential PET-OMat, first guess at the structure, which DFT may not use (32 atoms): 13 s on 4 vCPUs (AMD EPYC).", "The learned potential PET-OMat, screening and relaxations of candidate slabs, 4 runs: from 51 s (at most 112 atoms, 1 face) to 6.2 min (at most 112 atoms, 7 faces) on 16 vCPUs, summing to 14 min.", "r²SCAN relaxation in a fixed cell, 2 runs (64 atoms, 25 k-points, cell with vacuum): 8 s (6 steps) and 8 s (7 steps) on one H100 GPU.", "r²SCAN relaxation in a fixed cell, 4 runs (cell with vacuum): from 88 s (64 atoms, 25 k-points, 7 steps) to 4.5 min (96 atoms, 15 k-points, 6 steps) on 16 vCPUs, summing to 10 min.", "r²SCAN single point, 2 runs: 1.7 min (32 atoms, 392 k-points) and 9.4 min (64 atoms, 49 k-points, cell with vacuum) on 4 vCPUs (Intel Xeon 6975P-C).", "r²SCAN single point, 5 runs: from 49 s (64 atoms, 49 k-points, cell with vacuum) to 3.0 min (96 atoms, 28 k-points, cell with vacuum) on 16 vCPUs, summing to 8.0 min.", "r²SCAN single point, 2 runs: 5 s (32 atoms, 420 k-points) and 6 s (64 atoms, 49 k-points, cell with vacuum) on one H100 GPU.", "Together these used 9.4 vCPU-hours and 26 s of an H100.", "These runs were for 6 cuts of its faces together."]}}